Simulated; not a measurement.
{"formula": "V4Co5Sb5", "space_group": "I-4", "property": "surface energy and band edges", "of": {"face": "(1 1 0)", "terminations": ["half a plane of Sb, with Co at 0.69 Å beneath it as cut", "half a plane of Sb, with Co at 0.69 Å beneath it as cut"]}, "method": {"name": "r²SCAN on a slab, with HSE06 for the band edges that are marked so", "program": "dft", "known_error": "In our tests on ten faces, ionisation energies were on average 0.4 eV off in HSE06 and 0.8 in r²SCAN, and up to 1.1 and 1.7 too low (MgO), and seven faces' affinities 0.3 and 0.4 eV off on average, and up to 0.9 and 1.2; the surface energy is untested."}, "notes": ["The slab has no spin, so any moment that Co would take up at the face is left out.", "The band edges are the crystal's own, and leave out the face's states in the gap, which either side may hold.", "The cut leaves half of one plane on each side, and a face that ends in a whole plane can have very different values.", "The cut breaks 10.9 Co–Sb (2.48 to 2.52 Å), 10.9 V–Sb (2.84 to 2.93 Å) and 5.5 V–Co (2.43 Å) bonds per nm², for the two new faces together.", "The slab's two sides end in the same planes, but their atoms may lie differently, so its energy and stress are their means, and any pair of numbers has one for each.", "The slab is bare and stoichiometric. A learned potential (PET-OMat) chose its cut and starting positions, from which r²SCAN relaxed it, with its middle held. A reconstruction may have been missed.", "The values leave out spin–orbit coupling."], "caution": "The crystal's structure or ground state is in some doubt; see the notes after the results.", "structure": {"cell": {"a": 9.026, "c": 5.747}, "sites": [["V", "8g", 0.0972, 0.2005, 0.2585], ["Co", "2a", 0, 0, 0], ["Co", "8g", 0.1072, 0.7149, 0.473], ["Sb", "2c", 0, 0.5, 0.25], ["Sb", "8g", 0.0885, 0.2169, 0.7608]], "relaxed_in": "r²SCAN", "starting_structure": "a calculated one from the Open Quantum Materials Database", "slab": {"atoms": 84, "thickness_A": 19.1, "surface_cell": {"a": 7.0, "b": 10.73, "gamma": 77.7}}}, "values": {"mean_surface_energy_J_per_m2": 1.74, "ionisation_energy_eV": [4.77, 4.76], "electron_affinity_eV": [3.9, 3.89], "ionisation_energy_hse06_eV": [5.01, 4.98], "electron_affinity_hse06_eV": [3.67, 3.64], "filled_surface_states_above_valence_top_eV": 0.28, "empty_surface_states_below_conduction_bottom_eV": 0.35, "mean_tensile_surface_stress_averaged_over_directions_N_per_m": 1.5, "outer_atoms_move_out_from_slab_middle_A": [{"Sb": -0.05}, {"Sb": -0.04}]}, "ground_state": {"method": "r²SCAN", "program": "dft", "energy_above_hull_meV_per_atom": 0, "magnetic_order": "none"}, "notes_on_the_results": {"notes": ["Another cut of this face gives 1.77 J/m², as the mean of its two sides.", "Another cut of this face gives 1.74 J/m².", "The remaining notes are on the crystal's structure and ground state.", "Without spin–orbit coupling, a narrow gap in r²SCAN of a compound of Sb, Te, Hg or Tl can be too wide as well as too narrow."]}, "run_times": {"this_property": ["The learned potential PET-OMat, first guess at the structure, which DFT may not use (14 atoms): 10 s on 4 vCPUs (AMD EPYC).", "The learned potential PET-OMat, screening and relaxations of candidate slabs, 3 runs (at most 128 atoms): from 48 s (1 face) to 7.0 min (14 faces) on 16 vCPUs, summing to 9.3 min.", "r²SCAN single point, 28 runs: from 23 s (28 atoms, 12 k-points, cell with vacuum) to 18 min (126 atoms, 32 k-points, cell with vacuum) on 16 vCPUs (Intel Xeon), summing to 2.2 h.", "r²SCAN single point (14 atoms, 150 k-points): 81 s on 4 vCPUs (Intel Xeon).", "r²SCAN relaxation in a fixed cell, 16 runs (cell with vacuum): from 56 s (28 atoms, 16 k-points, 6 steps) to 17 min (126 atoms, 18 k-points, 5 steps) on 16 vCPUs (Intel Xeon), summing to 1.9 h.", "HSE06 single point with band energies (14 atoms, 81 k-points, bands at 4 k-points): 69 s on 16 vCPUs (Intel Xeon).", "r²SCAN single point with band energies, 2 runs (14 atoms, bands at 1 k-point): 21 s (81 k-points) and 24 s (5×5×5 k-mesh) on 4 vCPUs (Intel Xeon).", "r²SCAN single point with band energies, 2 runs (84 atoms, 15 k-points, cell with vacuum): 4.8 min (bands at 18 k-points) and 11 min (bands at 17 k-points) on 16 vCPUs (Intel Xeon).", "HSE06 single point, 3 runs (cell with vacuum): from 2.3 min (28 atoms, 12 k-points) to 10 min (56 atoms, 6 k-points) on 16 vCPUs (Intel Xeon), summing to 22 min.", "Together these used 77 vCPU-hours.", "These runs were for 6 cuts of its faces together."]}}